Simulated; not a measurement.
{"formula": "CaPd4Ga8", "space_group": "I4/mmm", "property": "relaxed structure and formation energy", "method": {"name": "r²SCAN", "program": "dft", "known_error": "On alloys and other crystals with few anions or none in our tests, it missed measured formation enthalpies by 0.05 eV per atom and volumes by 1.5% on average. Its competing phases and elements may have used any of our builds. Put on one zero, their energies agreed within 0.13 meV per atom in nine of ten, but about one magnetic run in fifty ended in another state."}, "notes": ["A learned potential took the relaxation's first steps, and DFT finished it. No distortion of lower symmetry was looked for, except any that an order of spins or orbitals brings, so the crystal may be unstable against one.", "The hull is built from a list of measured and predicted phases of these elements, in the same method. Most of those were relaxed by a learned potential and then loosely by DFT, which in a few left the potential's cell as it was.", "In our tests the cohesive energies of 22 transition metals missed by 0.4 eV per atom on average, and a compound carries its elements' errors in proportion.", "The states at the Fermi level are averaged over about 0.1 eV.", "A label such as Ga1 counts that element's sites, in the structure's order.", "The formation energy is relative to fcc Ca, fcc Pd (ferromagnetic in r²SCAN, unlike the real metal; the moments lower that metal by about 10 meV per Pd atom) and α-Ga.", "Our list of phases has no other structure of this formula, so none was compared."], "values": {"formation_energy_eV_per_atom": -0.522, "energy_above_hull_meV_per_atom": 51, "cohesive_energy_eV_per_atom": 3.69, "band_gap_eV": 0.0, "states_at_fermi_level_per_eV_per_atom": 0.31, "unenhanced_sommerfeld_coefficient_mJ_per_K2_per_mol_of_atoms": 0.73, "density_g_per_cm3": 8.01, "volume_Å3_per_atom": 16.33, "magnetic_order": "none", "dimensions_of_bonding": 3, "is_polar": false, "nearest_neighbours_Å": {"Pd–Ga": 2.6, "Ga–Ga": 2.62, "Ca–Ga": 3.08}, "neighbours": {"Ca": "12 Ga (4 at 3.08 and 8 at 3.37 Å) and 8 Pd at 3.39 Å", "Pd": "8 Ga (4 at 2.60 and 4 at 2.74 Å), 2 Pd at 2.76 Å and 2 Ca at 3.39 Å [icosahedron]", "Ga1": "5 Ga (1 at 2.62, 2 at 2.78 and 2 at 2.98 Å), 4 Pd at 2.74 Å and 1 Ca at 3.08 Å", "Ga2": "4 Pd at 2.60 Å, 6 Ga (2 at 2.74, 2 at 2.78 and 2 at 2.98 Å) and 2 Ca at 3.37 Å [distorted icosahedron]"}, "lowest_mixture_of_other_formulas": [{"formula": "PdGa", "space_group": "P2_13", "share_of_atoms": 0.423, "formation_energy_eV_per_atom": -0.656, "structure_is_from": "the Materials Project"}, {"formula": "CaPdGa6", "space_group": "P4/mmm", "share_of_atoms": 0.308, "formation_energy_eV_per_atom": -0.452, "structure_is_from": "OQMD"}, {"formula": "Ca2Pd3Ga9", "space_group": "C2/c", "share_of_atoms": 0.269, "formation_energy_eV_per_atom": -0.581, "structure_is_from": "Alexandria"}], "energy_above_that_mixture_meV_per_atom": 51}, "structure": {"cell": {"a": 8.773, "c": 5.515}, "sites": [["Ca", "2a", 0, 0, 0], ["Pd", "8f", 0.25, 0.25, 0.25], ["Ga", "8i", 0.3509, 0, 0], ["Ga", "8j", 0.2791, 0.5, 0]], "relaxed_in": "r²SCAN", "before_relaxation": {"source": "a calculated one from the Alexandria database", "space_group": "I4/mmm", "cell": {"a": 8.907, "c": 5.561}, "sites": [["Ca", "2a", 0, 0, 0], ["Pd", "8f", 0.25, 0.25, 0.25], ["Ga", "8i", 0.3503, 0, 0], ["Ga", "8j", 0.281, 0.5, 0]]}}, "notes_on_the_results": {"notes": ["No lower state came from starting with parallel spins."]}, "run_times": {"relaxation_and_ground_state": ["The learned potential PET-MAD, first guess at the structure, which DFT may not use (13 atoms): 14 s on 4 vCPUs (Intel Xeon).", "r²SCAN single point, 5 runs (13 atoms): from 11 s (160 k-points, light settings) to 25 s (384 k-points) on 4 vCPUs, summing to 90 s.", "r²SCAN relaxation (13 atoms, 180 k-points, 5 steps): 9 s on 16 vCPUs (AMD EPYC).", "r²SCAN single point with band energies (13 atoms, 256 k-points, bands at 139 k-points): 14 s on 16 vCPUs (AMD EPYC).", "Together these used 13 vCPU-minutes."]}}